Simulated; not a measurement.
{"formula": "InCl3", "space_group": "C2/m", "property": "relaxed structure and ground state", "method": {"name": "optB88-vdW", "program": "VASP 6.6.1", "in_general": "The crystal is relaxed with density functional theory in VASP, a plane-wave PAW code, using optB88-vdW, a nonlocal van der Waals functional, with spin. DFT starts from a learned potential's guess (PET-MAD or PET-OMat) where that lies near the starting structure, and from the starting structure too where the guess goes far. A few collinear magnetic orders are tried wherever a moment survives, and the relaxation keeps the starting symmetry unless such an order lowers it. All this is at 0 K, for perfectly ordered crystals, without zero-point energy, spin–orbit coupling or a Hubbard U. VASP gives the energies, forces and stresses, and our own optimiser moves the atoms and the cell, with the stress corrected for the finite cutoff."}, "structure": {"cell": {"a": 6.464, "b": 11.18, "c": 6.286, "beta": 109.68}, "sites": [["In", "4g", 0, 0.1664, 0], ["Cl", "4i", 0.2295, 0, 0.2486], ["Cl", "8j", 0.246, 0.1741, 0.7558]], "relaxed_in": "optB88-vdW", "starting_structure": "a calculated one from the Materials Cloud three-dimensional crystals database, as copied in the data set Massive Atomic Diversity", "before_relaxation": {"space_group": "C2/m", "cell": {"a": 6.454, "b": 11.174, "c": 6.597, "beta": 108.52}, "sites": [["In", "4g", 0, 0.1666, 0], ["Cl", "4i", 0.2167, 0, 0.2319], ["Cl", "8j", 0.2466, 0.1786, 0.7694]]}}, "values": {"volume_Å3_per_atom": 26.74, "density_g_per_cm3": 3.43, "formation_energy_eV_per_atom": -1.321, "band_gap_eV": 3.17, "least_direct_gap_eV": 3.23, "magnetic_order": "none"}, "notes_on_the_results": {"notes": ["Relaxed InCl₃: space group C2/m, 8 atoms in the primitive cell, 26.74 Å³ per atom, 3.43 g/cm³", "Neighbours: In has 6 Cl at 2.56 Å [InCl₆ octahedron, angles 86 to 92°]. Cl1 has 2 In at 2.56 Å (93° apart). Cl2 has 2 In at 2.56 Å (94° apart). The shortest In–In distance is 3.72 Å.", "The strongest bonds, judged by their lengths, form layers, and the shortest contact between those is Cl–Cl at 3.65 Å.", "Formation energy: −1.321 eV per atom, from tetragonal In (space group I4/mmm) and Cl₂ molecules.", "Magnetism: no moments survive from a start with parallel spins.", "Band gap (optB88-vdW): 3.17 eV, indirect, from the zone-boundary point k = (0, 1, 0) to Γ. The least direct gap is 3.23 eV, at Γ. Here k is in the reciprocal axes of the conventional cell."]}, "run_times": {"this_calculation": ["VASP, optB88-vdW single point (8 atoms, 3×3×3 k-mesh, spin-polarised, light settings): 53 s on 16 vCPUs (Intel Xeon).", "The learned potential PET-OMat, finite-difference Hessian to precondition DFT's relaxation, 2 runs (8 atoms): 14 to 15 s each on 4 vCPUs (Intel Xeon).", "VASP, optB88-vdW relaxation, 2 runs (8 atoms): 2.6 min (3×3×3 k-mesh, 4 steps) and 3.2 min (96 k-points, 3 steps) on 16 vCPUs (AMD EPYC).", "VASP, optB88-vdW single point with band energies (8 atoms, 48 k-points, bands at 138 k-points): 4.2 min on 16 vCPUs (AMD EPYC).", "Together these used 2.9 vCPU-hours."]}}